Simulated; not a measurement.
{"material": "amorphous La₂Si₂O₇ on Si", "family": "amorphous insulators on silicon, germanium and other cubic channels", "design": {"channel": "Si", "host": "Si", "guest": "La", "share": 0.5, "nitrogen": 0}, "what": "one cell of amorphous La₂Si₂O₇", "formula": "La18O63Si18", "method": "Quenched from the melt with the learned potential PET-MAD, which also gave the vibrations, and relaxed with its cell in r²SCAN (our DFT code). The gap with vibrations is from one snapshot, so its difference from the gap at rest is noisy. A gap is at Γ. It passes over one filled level for every 20 anions, and up to as many empty ones that are spread over fewer than ten atoms. The optical permittivity is from r²SCAN in VASP.", "check_against_measurements": {"summary": "This method failed its check, against internal photoemission from one group on 12 channels and photoemission from seven groups on silicon. Between channels, a change in the insulator's conduction edge over the channel's valence edge was 0.68 eV off (root mean square), where 0.5 was allowed and predicting no change gives 0.70. A change of insulator was 0.69 eV off for electrons, against 0.64, and 0.87 for holes, against 0.92. Without silica, both were about twice as far off as predicting no change. Against internal photoemission, the conduction edges of insulators other than silica lay 0.5 eV too low on silicon, on average, and 0.5 eV too high on germanium. Barriers for holes were 0.7 eV too high on average, and Al₂O₃'s and HfO₂'s on silicon 0.9 to 2.3 eV too high. Nine of the alloy channels weren't compared, SiGe among them. The channel's gap, which the barrier for electrons subtracts, is unchecked, as are the density, the permittivity and the bonds.", "properties": {}}, "caveats": ["By our own rule, a cell is partly crystallised if its cations' strongest Bragg peak is over half a perfect crystal's. Glassy ones have 0.15 to 0.4 of it, and some lie between.", "The hybrid's gaps of these glasses can miss those of real films by about 2 eV either way. Silica's is 9.9 eV against a measured 8.9 (Afanas'ev and Stesmans, 2000)."], "quench_ps": 13.8, "partly_crystallised": false, "density_g_cm3": 4.462, "optical_permittivity_zz": 3.217, "gap_ev": {"r2scan": 4.658, "hse06": 5.795, "dielectric_dependent_pbe0": 7.106, "dielectric_dependent_pbe0_with_vibrations": 6.799}, "cations": {"La": {"anions_around": 6.889, "median_bond_angstrom": 2.502}, "Si": {"anions_around": 4.0, "median_bond_angstrom": 1.63}}, "largest_force_left_ev_angstrom": 0.048, "structure_from_learned_potential": {"lattice_angstrom": [[11.426, 0.0, 0.0], [0.0, 11.426, 0.0], [0.0, 0.0, 11.426]], "sites_fractional": [["O", 0.1723, 0.0401, 0.7011], ["La", 0.0315, 0.7813, 0.1596], ["La", 0.1152, 0.0578, 0.3591], ["La", 0.2355, 0.6507, 0.8811], ["O", 0.104, 0.5044, 0.87], ["O", 0.2057, 0.4284, 0.6009], ["O", 0.9279, 0.7367, 0.8555], ["La", 0.06, 0.4595, 0.065], ["La", 0.6566, 0.6852, 0.1646], ["Si", 0.6493, 0.1007, 0.0007], ["O", 0.614, 0.9623, 0.987], ["O", 0.7158, 0.5388, 0.294], ["La", 0.4982, 0.0663, 0.2847], ["Si", 0.2888, 0.8558, 0.4501], ["O", 0.7557, 0.3192, 0.8042], ["O", 0.5952, 0.1698, 0.8833], ["O", 0.9939, 0.0792, 0.5677], ["O", 0.4086, 0.0005, 0.0874], ["Si", 0.1369, 0.9006, 0.6743], ["O", 0.8009, 0.348, 0.3696], ["Si", 0.509, 0.903, 0.0661], ["La", 0.0192, 0.4531, 0.6933], ["O", 0.7911, 0.1117, 0.9936], ["O", 0.4059, 0.6382, 0.7814], ["O", 0.9698, 0.6587, 0.6344], ["Si", 0.2736, 0.3134, 0.5516], ["O", 0.0966, 0.045, 0.9501], ["Si", 0.8385, 0.4677, 0.2963], ["O", 0.2028, 0.7934, 0.0354], ["La", 0.1455, 0.4863, 0.3757], ["O", 0.1592, 0.3399, 0.2235], ["O", 0.2826, 0.5336, 0.0541], ["Si", 0.8894, 0.2704, 0.4519], ["O", 0.5802, 0.7341, 0.5829], ["O", 0.5509, 0.8681, 0.1973], ["O", 0.0549, 0.237, 0.7336], ["O", 0.3599, 0.7447, 0.4998], ["La", 0.2836, 0.9526, 0.929], ["O", 0.8461, 0.5186, 0.8628], ["O", 0.3642, 0.2637, 0.6483], ["O", 0.4347, 0.4116, 0.932], ["O", 0.4947, 0.5386, 0.134], ["Si", 0.0962, 0.1483, 0.6333], ["O", 0.6094, 0.0542, 0.5269], ["O", 0.8853, 0.4082, 0.1764], ["O", 0.7821, 0.826, 0.4201], ["La", 0.4454, 0.4475, 0.7328], ["O", 0.9939, 0.8865, 0.6933], ["O", 0.7174, 0.6912, 0.9563], ["La", 0.9332, 0.1183, 0.8507], ["O", 0.9847, 0.3438, 0.5192], ["O", 0.0474, 0.0833, 0.1692], ["Si", 0.6398, 0.1938, 0.5203], ["O", 0.999, 0.2423, 0.0129], ["O", 0.1859, 0.1957, 0.5331], ["O", 0.7895, 0.7952, 0.6761], ["O", 0.9701, 0.9136, 0.3281], ["O", 0.4773, 0.5359, 0.5347], ["O", 0.5986, 0.2394, 0.6555], ["La", 0.4859, 0.4463, 0.3438], ["O", 0.7626, 0.024, 0.3029], ["O", 0.6272, 0.5258, 0.7782], ["O", 0.925, 0.6286, 0.0523], ["O", 0.3837, 0.3436, 0.1547], ["O", 0.8054, 0.4753, 0.6415], ["Si", 0.8288, 0.8985, 0.3042], ["Si", 0.4863, 0.6738, 0.4948], ["Si", 0.2701, 0.2599, 0.1843], ["Si", 0.9215, 0.7615, 0.7159], ["O", 0.3186, 0.5565, 0.3249], ["La", 0.8407, 0.1915, 0.1859], ["Si", 0.4034, 0.4559, 0.0596], ["O", 0.304, 0.1519, 0.2689], ["La", 0.5636, 0.754, 0.7978], ["O", 0.5685, 0.2467, 0.4136], ["La", 0.8072, 0.9772, 0.5599], ["O", 0.6169, 0.1525, 0.1282], ["La", 0.4237, 0.0608, 0.6371], ["O", 0.1153, 0.6147, 0.2104], ["O", 0.4337, 0.939, 0.7797], ["La", 0.328, 0.6954, 0.194], ["O", 0.3194, 0.3443, 0.4241], ["O", 0.4615, 0.7887, 0.9972], ["O", 0.2267, 0.2001, 0.0581], ["O", 0.7591, 0.0932, 0.7401], ["O", 0.7835, 0.2008, 0.525], ["O", 0.1986, 0.8256, 0.7722], ["Si", 0.6774, 0.2038, 0.7719], ["O", 0.1752, 0.8789, 0.5394], ["O", 0.3662, 0.9758, 0.4553], ["O", 0.9508, 0.1831, 0.3594], ["Si", 0.0956, 0.1445, 0.0523], ["Si", 0.7502, 0.4623, 0.7701], ["La", 0.7711, 0.6404, 0.5091], ["O", 0.8193, 0.8169, 0.1889], ["O", 0.2318, 0.846, 0.3211], ["O", 0.5331, 0.6701, 0.36], ["O", 0.9257, 0.5471, 0.3743], ["Si", 0.8486, 0.6454, 0.9356]]}, "structure_after_r2scan": {"lattice_angstrom": [[11.584, 0.043, 0.113], [0.043, 11.198, -0.074], [0.113, -0.074, 11.516]], "sites_fractional": [["O", 0.181, 0.0447, 0.6931], ["La", 0.0259, 0.7876, 0.1568], ["La", 0.1144, 0.0512, 0.3597], ["La", 0.2036, 0.6437, 0.8643], ["O", 0.1029, 0.4688, 0.8727], ["O", 0.2016, 0.4295, 0.6104], ["O", 0.8699, 0.7649, 0.8403], ["La", 0.064, 0.4511, 0.0659], ["La", 0.6431, 0.6915, 0.1707], ["Si", 0.6487, 0.1064, 0.995], ["O", 0.6087, 0.9661, 0.9877], ["O", 0.7139, 0.5429, 0.286], ["La", 0.4944, 0.0798, 0.2885], ["Si", 0.2905, 0.8547, 0.4547], ["O", 0.7621, 0.3269, 0.7901], ["O", 0.606, 0.1723, 0.8738], ["O", 0.0041, 0.0685, 0.5529], ["O", 0.4072, 0.0093, 0.0952], ["Si", 0.1476, 0.9022, 0.6775], ["O", 0.8053, 0.3536, 0.3582], ["Si", 0.5098, 0.9131, 0.0767], ["La", 0.0117, 0.4398, 0.6995], ["O", 0.7893, 0.1079, 0.988], ["O", 0.3932, 0.6265, 0.806], ["O", 0.0349, 0.6582, 0.7058], ["Si", 0.2712, 0.3153, 0.5545], ["O", 0.1087, 0.042, 0.9417], ["Si", 0.8385, 0.4761, 0.2858], ["O", 0.1982, 0.7878, 0.0254], ["La", 0.1424, 0.4947, 0.3807], ["O", 0.1568, 0.3438, 0.2328], ["O", 0.2799, 0.5208, 0.0454], ["Si", 0.8921, 0.2753, 0.4394], ["O", 0.5743, 0.7358, 0.6082], ["O", 0.5545, 0.8858, 0.2065], ["O", 0.0359, 0.2231, 0.7291], ["O", 0.3622, 0.7476, 0.5129], ["La", 0.2924, 0.9488, 0.934], ["O", 0.843, 0.5275, 0.8567], ["O", 0.3632, 0.2593, 0.644], ["O", 0.4498, 0.3941, 0.943], ["O", 0.4832, 0.5407, 0.1393], ["Si", 0.0948, 0.1435, 0.6274], ["O", 0.616, 0.0547, 0.5189], ["O", 0.8815, 0.42, 0.1628], ["O", 0.7505, 0.8299, 0.398], ["La", 0.4447, 0.4348, 0.7478], ["O", 0.0086, 0.8947, 0.7153], ["O", 0.7124, 0.6798, 0.9785], ["La", 0.9362, 0.0905, 0.8534], ["O", 0.9819, 0.3522, 0.5092], ["O", 0.0675, 0.041, 0.1635], ["Si", 0.6451, 0.1966, 0.5154], ["O", 0.9942, 0.2217, 0.0328], ["O", 0.1793, 0.2032, 0.531], ["O", 0.8483, 0.7782, 0.6144], ["O", 0.9506, 0.9114, 0.3371], ["O", 0.4676, 0.5331, 0.5541], ["O", 0.6058, 0.2403, 0.6523], ["La", 0.4753, 0.4531, 0.351], ["O", 0.7596, 0.034, 0.2883], ["O", 0.6228, 0.5276, 0.7815], ["O", 0.9484, 0.6468, 0.0198], ["O", 0.3798, 0.3395, 0.1624], ["O", 0.8047, 0.4992, 0.6378], ["Si", 0.8156, 0.9013, 0.2923], ["Si", 0.4841, 0.673, 0.5194], ["Si", 0.2648, 0.259, 0.1918], ["Si", 0.9405, 0.7624, 0.7161], ["O", 0.3136, 0.5691, 0.3314], ["La", 0.8304, 0.198, 0.1784], ["Si", 0.4023, 0.4483, 0.0624], ["O", 0.2967, 0.1508, 0.2765], ["La", 0.5503, 0.7419, 0.8199], ["O", 0.5729, 0.2551, 0.4141], ["La", 0.8197, 0.9758, 0.538], ["O", 0.6154, 0.1645, 0.1204], ["La", 0.4357, 0.0536, 0.6404], ["O", 0.1135, 0.6162, 0.2065], ["O", 0.4428, 0.9376, 0.7894], ["La", 0.3126, 0.6907, 0.1785], ["O", 0.3165, 0.35, 0.428], ["O", 0.465, 0.7896, 0.0189], ["O", 0.2205, 0.1992, 0.0672], ["O", 0.772, 0.0929, 0.7291], ["O", 0.7873, 0.2055, 0.514], ["O", 0.22, 0.8317, 0.7691], ["Si", 0.6896, 0.2054, 0.763], ["O", 0.1726, 0.871, 0.5407], ["O", 0.364, 0.9785, 0.4616], ["O", 0.9527, 0.184, 0.3466], ["Si", 0.0983, 0.1277, 0.0571], ["Si", 0.749, 0.4734, 0.764], ["La", 0.7482, 0.6422, 0.4887], ["O", 0.8176, 0.8194, 0.1754], ["O", 0.2375, 0.8428, 0.3265], ["O", 0.5471, 0.6627, 0.391], ["O", 0.9212, 0.5588, 0.3631], ["Si", 0.8423, 0.6549, 0.9319]]}, "run_times": ["r²SCAN and HSE06 on the channel's crystal in our DFT code (8 atoms): 26 s on 16 vCPUs (Intel Xeon).", "melt, quench and vibrations of the glass with PET-MAD, 6 runs (99 atoms): 2,179 to 2,580 s each on 4 vCPUs (AMD EPYC).", "r²SCAN relaxation of the glass in our DFT code, 6 runs (99 atoms): 121 to 336 s each on 16 vCPUs (AMD EPYC, Intel Xeon).", "levels of the glass in our DFT code, once with HSE06 and twice with dielectric-dependent PBE0, 6 runs (99 atoms): 197 to 767 s each on 16 vCPUs (AMD EPYC, Intel Xeon).", "melt and quench of the insulator on the channel with PET-MAD, 10 runs (214 atoms): 912 to 1,301 s each on 16 vCPUs (AMD EPYC).", "r²SCAN relaxation of the stack in our DFT code, 10 runs (214 atoms): 134 to 313 s each on 16 vCPUs (AMD EPYC, Intel Xeon)."]}